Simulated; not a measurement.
{"material": "amorphous SiO₂/largely crystalline HfO₂ with an oxide layer of 75% P and 25% Nd", "family": "dipole layers between amorphous silica and largely crystalline hafnia", "design": {"dopant": "P", "codopant": "Nd", "share": 25}, "added_cations_1e14_per_cm2": {"Nd": 1.81, "P": 5.44}, "method": "Learned potentials made this structure. NEP89 quenched the two films, and PET-MAD relaxed them, and then, with every mass set to 25 u, melted the middle of the stack at 5000 K, held it at 3200 K for 4.5 ps, cooled it to 1400 K in 9 ps and then to 100 K, and relaxed it. r²SCAN in our DFT code at 500 eV (PAW, Γ point, dipole correction) then relaxed it for up to 12 steps, towards 0.12 eV/Å. Atoms tagged 0 stayed where the potentials put them, and those tagged 2 moved as one body. The undoped stacks' and crystalline oxides' values were calculated beforehand in our DFT code, with the same PAW files. A threshold shift is the vacuum step of a blank, which is the same stack with a layer of HfO₂, less this stack's. The learned potential is poor for open 4f shells, so it melted La in place of Nd, and only the DFT relaxation tells the two apart. There Nd is trivalent, with its 4f electrons held in the core, so their levels are left out of the gap. In trials with P alone, no chain of bonds joined the silica to the hafnia in 3 of 16 cells. The shift of such a cell is that of two separate faces with the oxide between them, and not of a bonded gate stack.", "check_against_measurements": "This method missed its check: for six elements, differences between mean shifts were 0.32 V off, where 0.25 was allowed and predicting no change gives 0.44. That supports a large change's direction, and not its size. The other quantities are unchecked. No measured shift was compared for Nd. No measured shift was compared for P.", "limits": "There is no silicon channel, gate metal or fixed charge, and the layer was put at the interface by hand. The potentials have no explicit long-range electrostatics. PET-MAD's energies favour large dipoles more than r²SCAN's do, so it probably exaggerates differences between layers. The slab's free faces can set its gap. The melt's height is fixed by an assumed volume for each oxide, which the added thickness mostly repeats.", "note": "This is one small glass. Its step scatters from glass to glass by 0.6 to 1.2 V, depending on the layer, so only the mean of many is a prediction. A state's shares are as our DFT code divides it among the atoms, and another division would give other shares.", "caution": "Some of these results are doubtful; see the notes after them.", "zero_of_the_shifts": "The blank only adds HfO₂ to HfO₂, which should shift nothing, yet its vacuum step lies 0.26 ± 0.05 V from that of the stack with no layer, for an unknown cause. So the zero of these shifts is unsure by about that much, and those from the blank were mostly more negative than the measured ones.", "threshold_shift_of_all_cells_V": {"mean": -0.706, "standard_error": 0.099, "cells": 126, "mean_from_the_stack_with_no_layer": -0.432}, "r2SCAN": {"vacuum_step_hafnia_less_silica_eV": -0.861, "slab_gap_eV": 4.473, "highest_filled_state_shares": {"O": 0.95, "Si": 0.0, "Hf": 0.05, "P": 0.0, "Nd": 0.0}, "lowest_empty_state_shares": {"O": 0.39, "Si": 0.0, "Hf": 0.59, "P": 0.01, "Nd": 0.01}, "threshold_shift_V": -0.284, "largest_force_left_eV_per_angstrom": 0.089, "dopants": {"Nd": {"effective_coordination_number": 5.15, "oxygen_bond_angstrom": 2.363, "share_of_its_oxygens_on_Si": 0.18, "share_of_its_oxygens_on_Hf": 0.36}, "P": {"effective_coordination_number": 3.91, "oxygen_bond_angstrom": 1.539, "share_of_its_oxygens_on_Si": 0.22, "share_of_its_oxygens_on_Hf": 0.52}}, "Si_O_Si_bridges": 44, "oxygens_on_one_Si": 8, "O_O_bonds": 0}, "structure_from_the_learned_potentials": {"cell_angstrom": [10.5, 10.5, 30.0], "elements": "O O O O O O O O O Si O O Si Si O Si Si Si O O O O O O O Si O O O O O Si O O O O O O O O O O Si Si Si O Si O O O Si O O O Si Si O O Si Si Si O Si O Si Si O O Si O Si Si O Hf O O Hf Hf Hf O O Hf Hf O O O O Hf O O O O Hf Hf Hf Hf Hf O O O O Hf Hf O O O Hf O Hf O O O Hf Hf O O Hf O O Hf O Hf O O O Hf Hf O O O O O O Hf O O O O O O O O O O O P O O O O O O O O P P O O O Nd O P O P O O Nd O O P", "tags": "01101110110101000101001000100111001000011100110111111101000100000100111121112212122111121122111111222112222212221121222222121221111122122212111111111111111111111111111111", "positions_angstrom": [[2.528, 2.356, 7.75], [1.603, 9.664, 13.085], [6.043, 9.046, 10.425], [9.384, 2.866, 5.477], [2.456, 2.297, 12.279], [0.592, 3.966, 11.657], [8.54, 9.669, 10.853], [5.701, 1.542, 8.135], [4.149, 2.014, 10.205], [1.499, 7.648, 9.981], [9.777, 0.232, 5.747], [0.991, 6.291, 10.812], [1.121, 2.605, 8.524], [7.082, 9.606, 11.571], [4.651, 5.591, 5.207], [5.046, 5.304, 8.361], [5.757, 1.38, 6.522], [9.12, 8.86, 9.558], [10.267, 6.33, 7.562], [6.97, 0.578, 12.278], [6.161, 8.542, 7.865], [0.676, 4.146, 8.367], [5.613, 4.797, 16.012], [8.3, 8.687, 6.195], [2.06, 7.514, 8.348], [2.782, 2.344, 6.131], [3.794, 0.084, 11.868], [6.246, 7.569, 5.422], [6.214, 5.723, 7.33], [0.095, 8.419, 9.979], [2.597, 8.397, 10.896], [10.301, 5.246, 11.191], [2.756, 3.814, 5.443], [6.211, 10.37, 6.048], [6.777, 2.358, 10.483], [10.495, 1.789, 7.682], [9.468, 9.701, 8.201], [2.093, 6.323, 6.038], [4.251, 1.66, 5.909], [4.087, 8.445, 13.121], [1.146, 2.039, 10.017], [7.99, 7.659, 9.379], [6.706, 8.83, 6.368], [8.045, 3.649, 6.063], [2.919, 9.262, 12.283], [5.115, 2.343, 12.578], [3.29, 5.213, 6.026], [5.612, 7.153, 14.744], [10.387, 1.576, 12.372], [5.286, 6.604, 9.412], [3.847, 1.677, 11.764], [5.447, 4.015, 9.182], [6.809, 8.542, 12.784], [7.456, 5.491, 14.341], [1.117, 7.121, 7.077], [6.645, 2.149, 12.08], [1.428, 1.684, 5.482], [7.371, 4.934, 5.235], [9.78, 4.975, 8.329], [0.984, 2.41, 11.588], [6.162, 5.963, 5.724], [6.855, 2.518, 6.087], [9.676, 9.382, 6.63], [8.59, 4.231, 7.503], [10.389, 1.69, 6.051], [6.337, 7.878, 9.304], [3.717, 4.89, 7.556], [0.492, 8.458, 6.385], [5.535, 8.461, 13.809], [9.331, 5.138, 9.892], [5.508, 2.444, 9.451], [6.498, 6.144, 15.629], [3.573, 9.043, 24.793], [5.391, 1.617, 20.652], [0.082, 2.631, 20.956], [9.456, 7.495, 18.652], [1.824, 2.643, 24.363], [1.825, 7.892, 24.36], [3.544, 4.311, 19.432], [7.076, 6.602, 24.729], [4.717, 0.946, 18.813], [3.573, 5.228, 23.262], [5.324, 7.891, 24.361], [1.853, 5.499, 19.032], [5.883, 3.531, 19.485], [6.974, 0.358, 21.068], [6.73, 5.246, 21.133], [0.078, 10.478, 23.262], [0.178, 7.979, 20.879], [3.492, 5.471, 21.16], [0.072, 3.793, 24.786], [5.323, 9.358, 22.973], [1.873, 1.67, 20.678], [3.651, 9.531, 19.45], [5.298, 6.953, 20.515], [7.485, 8.39, 18.38], [8.853, 1.174, 20.546], [7.317, 7.532, 20.284], [0.075, 6.604, 24.729], [3.575, 1.353, 24.735], [1.825, 4.107, 22.971], [4.151, 1.364, 16.867], [1.921, 6.816, 20.624], [8.826, 9.362, 22.969], [1.826, 1.38, 22.781], [8.827, 6.633, 22.775], [8.824, 2.641, 24.356], [0.075, 9.045, 24.787], [10.424, 3.718, 19.275], [7.071, 3.792, 24.782], [5.321, 1.379, 22.775], [7.075, 1.352, 24.726], [9.138, 6.731, 20.556], [0.237, 9.368, 19.315], [5.324, 6.63, 22.777], [7.166, 9.64, 16.845], [5.322, 2.642, 24.356], [8.824, 4.11, 22.968], [8.83, 1.382, 22.773], [0.074, 5.227, 23.261], [1.827, 6.629, 22.777], [7.074, 10.475, 23.26], [1.864, 0.178, 19.35], [3.574, 3.794, 24.788], [7.186, 6.842, 16.879], [7.073, 5.227, 23.26], [3.574, 10.476, 23.266], [8.105, 0.42, 14.916], [3.981, 2.944, 15.345], [1.961, 8.128, 18.971], [7.488, 2.831, 21.016], [3.759, 0.254, 21.121], [1.827, 9.356, 22.969], [8.826, 7.894, 24.357], [3.602, 8.039, 20.882], [3.574, 6.602, 24.732], [0.074, 1.352, 24.732], [5.322, 4.108, 22.966], [4.762, 5.881, 19.008], [7.075, 9.043, 24.786], [0.05, 0.103, 21.061], [1.809, 2.979, 19.065], [3.467, 9.826, 17.361], [8.769, 9.933, 19.185], [5.764, 9.778, 14.771], [4.191, 4.164, 16.226], [5.984, 1.205, 16.16], [0.782, 9.721, 17.143], [5.473, 8.597, 19.098], [2.26, 8.376, 15.71], [3.664, 2.796, 20.809], [7.54, 3.36, 12.863], [2.424, 0.518, 15.69], [0.085, 5.347, 20.952], [7.137, 4.08, 20.193], [8.338, 4.506, 13.562], [10.272, 4.306, 17.069], [4.191, 3.376, 17.608], [9.165, 3.778, 14.648], [0.178, 0.543, 14.27], [9.23, 2.208, 18.893], [2.176, 9.682, 16.462], [3.169, 5.256, 16.284], [0.059, 4.019, 15.57], [8.358, 4.718, 19.473], [9.142, 5.316, 12.504], [1.337, 6.561, 16.957], [0.705, 2.689, 15.338], [0.615, 5.306, 15.007], [6.86, 0.022, 15.645]]}, "structure_after_r2SCAN": {"cell_angstrom": [10.5, 10.5, 30.0], "elements": "O O O O O O O O O Si O O Si Si O Si Si Si O O O O O O O Si O O O O O Si O O O O O O O O O O Si Si Si O Si O O O Si O O O Si Si O O Si Si Si O Si O Si Si O O Si O Si Si O Hf O O Hf Hf Hf O O Hf Hf O O O O Hf O O O O Hf Hf Hf Hf Hf O O O O Hf Hf O O O Hf O Hf O O O Hf Hf O O Hf O O Hf O Hf O O O Hf Hf O O O O O O Hf O O O O O O O O O O O P O O O O O O O O P P O O O Nd O P O P O O Nd O O P", "tags": "01101110110101000101001000100111001000011100110111111101000100000100111121112212122111121122111111222112222212221121222222121221111122122212111111111111111111111111111111", "positions_angstrom": [[2.528, 2.356, 7.75], [1.714, 9.343, 12.95], [6.088, 9.0, 10.423], [9.384, 2.866, 5.477], [2.531, 2.156, 12.25], [0.744, 3.851, 11.533], [8.605, 9.605, 10.838], [5.701, 1.542, 8.135], [4.18, 1.923, 10.183], [1.555, 7.6, 9.96], [9.777, 0.232, 5.747], [1.102, 6.23, 10.786], [1.121, 2.605, 8.524], [7.158, 9.5, 11.557], [4.651, 5.591, 5.207], [5.046, 5.304, 8.361], [5.757, 1.38, 6.522], [9.165, 8.809, 9.538], [10.267, 6.33, 7.562], [7.002, 0.461, 12.252], [6.161, 8.542, 7.865], [0.676, 4.146, 8.367], [5.823, 4.321, 15.587], [8.3, 8.687, 6.195], [2.06, 7.514, 8.348], [2.782, 2.344, 6.131], [3.909, -0.028, 11.891], [6.246, 7.569, 5.422], [6.214, 5.723, 7.33], [0.13, 8.339, 9.964], [2.742, 8.317, 10.769], [10.446, 5.146, 11.135], [2.756, 3.814, 5.443], [6.211, 10.37, 6.048], [6.834, 2.258, 10.394], [10.495, 1.789, 7.682], [9.468, 9.701, 8.201], [2.093, 6.323, 6.038], [4.251, 1.66, 5.909], [4.26, 8.239, 12.972], [1.197, 1.934, 9.966], [8.017, 7.624, 9.334], [6.706, 8.83, 6.368], [8.045, 3.649, 6.063], [3.083, 9.091, 12.188], [5.22, 2.28, 12.476], [3.29, 5.213, 6.026], [5.752, 6.866, 14.618], [10.482, 1.421, 12.313], [5.297, 6.596, 9.406], [3.932, 1.566, 11.745], [5.43, 4.006, 9.195], [6.965, 8.356, 12.714], [7.638, 5.271, 14.123], [1.117, 7.121, 7.077], [6.733, 2.026, 11.984], [1.428, 1.684, 5.482], [7.371, 4.934, 5.235], [9.78, 4.975, 8.329], [1.066, 2.275, 11.547], [6.162, 5.963, 5.724], [6.855, 2.518, 6.087], [9.676, 9.382, 6.63], [8.59, 4.231, 7.503], [10.389, 1.69, 6.051], [6.363, 7.853, 9.289], [3.717, 4.89, 7.556], [0.492, 8.458, 6.385], [5.676, 8.198, 13.711], [9.389, 5.128, 9.897], [5.515, 2.428, 9.445], [6.636, 5.749, 15.386], [4.022, 8.335, 24.289], [5.84, 0.95, 20.158], [0.522, 1.957, 20.501], [9.891, 6.868, 18.184], [2.273, 1.934, 23.859], [2.273, 7.183, 23.857], [3.967, 3.66, 18.972], [7.524, 5.894, 24.226], [5.131, 0.292, 18.321], [4.022, 4.519, 22.758], [5.773, 7.182, 23.858], [2.292, 4.86, 18.574], [6.34, 2.861, 18.957], [7.414, -0.311, 20.55], [7.141, 4.571, 20.624], [0.526, 9.77, 22.758], [0.612, 7.302, 20.402], [3.95, 4.814, 20.674], [0.52, 3.085, 24.282], [5.772, 8.65, 22.469], [2.32, 1.001, 20.196], [4.073, 8.867, 18.957], [5.724, 6.288, 20.041], [7.893, 7.826, 18.008], [9.309, 0.538, 20.052], [7.755, 6.901, 19.867], [0.524, 5.896, 24.225], [4.024, 0.645, 24.231], [2.273, 3.399, 22.467], [4.613, 0.722, 16.392], [2.357, 6.167, 20.152], [9.275, 8.654, 22.465], [2.275, 0.672, 22.277], [9.276, 5.924, 22.271], [9.273, 1.932, 23.852], [0.524, 8.337, 24.283], [10.887, 3.091, 18.849], [7.52, 3.083, 24.278], [5.77, 0.671, 22.271], [7.524, 0.644, 24.222], [9.566, 6.056, 20.068], [0.667, 8.72, 18.852], [5.773, 5.922, 22.274], [7.55, 9.142, 16.514], [5.771, 1.933, 23.852], [9.272, 3.402, 22.464], [9.278, 0.674, 22.269], [0.522, 4.518, 22.757], [2.275, 5.921, 22.274], [7.523, 9.767, 22.756], [2.297, -0.475, 18.865], [4.023, 3.086, 24.285], [7.441, 6.321, 16.623], [7.522, 4.519, 22.757], [4.023, 9.768, 22.763], [8.47, -0.149, 14.555], [4.34, 2.308, 14.916], [2.385, 7.481, 18.477], [7.929, 2.178, 20.522], [4.204, -0.416, 20.62], [2.276, 8.647, 22.465], [9.274, 7.186, 23.854], [4.019, 7.378, 20.395], [4.023, 5.894, 24.229], [0.523, 0.644, 24.229], [5.77, 3.4, 22.463], [5.189, 5.238, 18.518], [7.523, 8.335, 24.282], [0.501, -0.566, 20.576], [2.247, 2.33, 18.611], [3.863, 9.207, 16.87], [9.231, 9.328, 18.722], [5.912, 9.538, 14.686], [4.474, 3.541, 15.796], [6.588, 0.899, 15.959], [1.153, 9.1, 16.672], [5.9, 7.968, 18.667], [2.656, 7.759, 15.28], [4.117, 2.131, 20.328], [7.732, 3.165, 12.703], [2.753, -0.044, 15.278], [0.521, 4.671, 20.467], [7.572, 3.416, 19.683], [8.538, 4.274, 13.417], [10.663, 3.937, 16.763], [4.566, 2.733, 17.156], [9.334, 3.514, 14.505], [0.391, 0.223, 14.118], [9.699, 1.581, 18.403], [2.552, 9.082, 15.992], [3.377, 4.549, 15.861], [0.326, 3.662, 15.252], [8.795, 4.072, 18.995], [9.342, 5.155, 12.443], [1.726, 6.018, 16.59], [0.927, 2.316, 15.011], [0.879, 4.917, 14.637], [7.256, -0.374, 15.403]]}, "notes_on_the_results": {"known_limit": "Where our DFT code holds a lanthanide's 4f shell in the core, it uses pslibrary's PAW files with an added f projector. That projector was set by agreement with VASP, so a repeat in VASP isn't wholly independent. "}, "run_times": ["melt and quench of 2 cells with the learned potential PET-MAD, 64 runs (170 atoms): 2,519 to 5,143 s each on 4 vCPUs (AMD EPYC, Intel Xeon).", "r²SCAN relaxation in our DFT code, 127 runs (170 atoms): 147 to 1,183 s each on 16 vCPUs (AMD EPYC, Intel Xeon).", "HSE06 single point in our DFT code, 4 runs (170 atoms): 701 to 963 s each on 16 vCPUs (Intel Xeon).", "r²SCAN relaxation in our DFT code (170 atoms): 905 s on 16 vCPUs (Intel Xeon)."]}